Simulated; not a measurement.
{"formula": "Pd2Ag3Au", "space_group": "P-3m1", "property": "Bader charges", "method": {"name": "r²SCAN, with Bader's analysis of the density", "program": "our DFT code", "known_error": "In our tests on over 100 crystals, our DFT code's and VASP's mean charges of an element differed by 0.01 e in the median, and by about 0.3 e at most, in perchlorates, where our DFT code's match a calculation with all the electrons."}, "notes": ["Sites are numbered by element in the order of the structure's list, and are given only where an element's atoms differ by 0.05 e or more.", "A Bader charge is not an oxidation state: in a salt it's usually smaller, and in an alloy it also counts how the atoms share the space.", "Our own script averages the atoms' charges, and gives any maximum of the density on a bond between two like atoms of a non-metal or metalloid to those atoms.", "Electrons between the atoms, as in an electride, count as an atom's unless the density has a maximum there.", "The values leave out spin–orbit coupling."], "caution": "The crystal's structure or ground state is in some doubt; see the notes after the results.", "values": {"mean_charges_e": {"Pd": -0.09, "Ag": 0.15, "Au": -0.28}, "charges_of_unlike_sites_e": {"Pd1": -0.13, "Pd2": -0.08}, "mean_basin_volumes_Å3": {"Pd": 16.3, "Ag": 15.7, "Au": 18.7}}, "structure": {"cell": {"a": 5.716, "c": 6.963}, "sites": [["Pd", "1a", 0, 0, 0], ["Pd", "3e", 0.5, 0, 0], ["Ag", "6i", 0.1668, 0.8332, 0.3296], ["Au", "2d", "1/3", "2/3", 0.674]], "relaxed_in": "r²SCAN", "starting_structure": "a calculated one from the Alexandria database"}, "ground_state": {"method": "r²SCAN", "program": "our DFT code", "energy_above_hull_meV_per_atom": 19, "magnetic_order": "none"}, "notes_on_the_results": {"notes": ["The remaining notes are on the crystal's structure and ground state.", "Another structure of this formula, one from Alexandria in space group Cmmm, lies 14 meV per atom below the crystal."]}, "run_times": {"this_property": ["Our DFT code, r²SCAN single point with Bader charges (12 atoms, 525 k-points): 40 s on 4 vCPUs (Intel Xeon)."]}}